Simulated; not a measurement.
{"formula": "Cu3P8S6Cl3", "space_group": "Pnma", "property": "band gap", "method": {"name": "HSE06, without phonons or spin–orbit coupling, but for the values that name the coupling", "program": "dft", "known_error": "In our tests on 80 compounds of Cu or Ag, HSE06 missed the measured gap by 0.35 eV on average, and was usually too narrow."}, "notes": ["HSE06's band edges were sought on its k-mesh, at points where the ground state's bands lie at or near their edges, and where its own levels pointed to a narrower gap. So a place that symmetry doesn't fix is usually taken from those bands, and is only rough.", "Coordinates of k are in the reciprocal axes of the conventional cell."], "structure": {"cell": {"a": 6.28, "b": 26.41, "c": 11.399}, "sites": [["Cu", "4c", 0.1943, 0.25, 0.1427], ["Cu", "8d", 0.2309, 0.0021, 0.3559], ["P", "8d", 0.0933, 0.1794, 0.0538], ["P", "8d", 0.1439, 0.0695, 0.9313], ["P", "8d", 0.1372, 0.5701, 0.9499], ["P", "8d", 0.1611, 0.6058, 0.131], ["S", "8d", 0.0796, 0.6304, 0.8363], ["S", "8d", 0.1084, 0.6825, 0.0947], ["S", "8d", 0.1685, 0.6299, 0.4899], ["Cl", "4c", 0.0592, 0.25, 0.3319], ["Cl", "8d", 0.1308, 0.5092, 0.6669]], "relaxed_in": "r²SCAN", "starting_structure": "a calculated one from the Materials Project"}, "values": {"band_gap_eV": 2.95, "gap_type": "indirect", "valence_top_at": "Γ", "conduction_bottom_at": "near k = (0.32, 0, 0)", "least_direct_gap_eV": 3.0, "least_direct_gap_at": "Γ", "band_gap_with_spin_orbit_eV": 2.95}, "ground_state": {"method": "r²SCAN", "program": "dft", "energy_above_hull_meV_per_atom": 0, "band_gap_eV": 1.98, "magnetic_order": "none"}, "notes_on_the_results": {"notes": ["Spin–orbit coupling doesn't change the gap in r²SCAN on this structure, and so is taken not to change HSE06's."]}, "run_times": {"this_property": ["HSE06 single point with band energies (80 atoms, 4 k-points, bands at 3 k-points): 95 s on 32 vCPUs (Intel Xeon).", "r²SCAN+SOC single point with band energies (80 atoms, 6 k-points, with a search for the band edges over many further k-points): 2.2 min on 16 vCPUs (AMD EPYC).", "Together these used 86 vCPU-minutes.", "Of these, the runs added for a study of the band edges with spin–orbit coupling (methods run: r²SCAN+SOC) used 35 vCPU-minutes.", "A calculation may also rest on runs that weren't added for it."]}}